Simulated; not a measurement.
{"formula": "BaZn3V2O8(OH)2", "space_group": "R-3m", "property": "point defect", "of": {"defect": "Ba on Zn's site"}, "method": {"name": "r²SCAN supercell at one k-point, searched from several starting structures in PBEsol, corrected for its size, and set against HSE06's band edges", "program": "VASP 6.6.1, with our DFT code for the band edges and the permittivity, and pydefect 0.10.1 for the correction"}, "notes": ["An electron that might trap itself beside it wasn't sought.", "The remaining notes are on the crystal's structure and ground state.", "In our tests on thirteen oxides of pentavalent V, the gap in r²SCAN was from 13% narrower than the measured one to 30% wider, and more often wider."], "caution": "Some of these results are doubtful; see the notes after them.", "structure": {"cell": {"a": 5.941, "c": 20.941}, "sites": [["Ba", "3a", 0, 0, 0], ["Zn", "9d", 0.5, 0, 0.5], ["V", "6c", 0, 0, 0.4121], ["O", "6c", 0, 0, 0.2102], ["O", "6c", 0, 0, 0.3326], ["O", "18h", 0.1607, 0.8393, 0.562], ["H", "6c", 0, 0, 0.2577]], "relaxed_in": "r²SCAN", "starting_structure": "a measured one from the Crystallography Open Database"}, "values": {"stable_charges": null, "transition_levels": null, "formation_energy_with_fermi_level_at_valence_band_top_eV": null, "formation_energy_with_fermi_level_in_mid_gap_eV": null}, "ground_state": {"method": "r²SCAN", "program": "our DFT code", "energy_above_hull_meV_per_atom": 0, "magnetic_order": "none"}, "notes_on_the_results": {"notes": ["By its imaginary polar vibration the perfect crystal would distort at 0 K, and these numbers are for the undistorted form.", "Charges from +2 to −2 were calculated, in a supercell of 72 atoms whose images lie 9.8 Å apart. There, at one mean-value k-point, away from Γ, VASP relaxed ten defect structures with PBEsol, and then, with r²SCAN, the best at each charge that the defect held. A relaxation stops, often at its first step in the second functional, once it is predicted to gain under 4 meV more in the first or 8 meV in the second, and that gain is counted. One that runs out of steps may have up to 50 meV left. The size correction (after Kumagai and Oba) uses a static permittivity taken as 12 to 54 by axis. In our DFT code's perturbation theory with r²SCAN a polar vibration is imaginary, at 21i cm⁻¹, so the crystal has no static permittivity of its own, and that vibration is taken as real and very soft.", "The band edges are HSE06's, by our DFT code, 4.7 eV apart. Aligned by the mean electrostatic potential, HSE06's valence-band top lies 0.90 eV below r²SCAN's, and its conduction-band bottom 0.53 eV above r²SCAN's, whose gap is 3.22 eV with the supercell's settings. Unless it is said below, a deep level stays put while those edges move, so its depth changes by that edge's shift.", "The defect's levels aren't settled, since at a charge of +2, 0 and −2 the whole cell rearranged. Started from the same rearrangement, the perfect supercell gains nothing that matters in PBEsol, so the rearrangement is the defect's own, and reaches too far for this cell.", "These further numbers aren't settled. States at a charge of +2 and 0 aren't counted, since the whole cell rearranged. If they are counted, then by r²SCAN's own states, at +2 and 0, the charge is 0 throughout the gap, and the uncounted state at a charge of +2 misses being stable by 0.76 eV. A carrier in a wide orbital is counted from its band edge there, and moves with it from r²SCAN to HSE06. The energy of so spread a hole depends on the cell. At its one k-point, the perfect crystal's highest filled level lies 0.11 eV below the valence-band top. The formation energy in mid-gap is then 2.92 eV, under the conditions of growth that favour the defect most."], "on_the_method": {"known_error": "This sort of defect wasn't checked systematically, but donors' levels deeper than 0.1 eV were 0.4 eV from measured ones on average, and anion vacancies' 0.6 eV; formation energies were 0.5 eV off for Schottky and Frenkel pairs, nearly all in halides, and a like calculation of neutral oxygen vacancies was 0.8 eV off."}}, "run_times": {"this_property": ["Our DFT code, r²SCAN single point (18 atoms, 50 k-points): 10 s on 4 vCPUs (AMD EPYC).", "Our DFT code, HSE06 single point with band energies (18 atoms, 25 k-points, bands at 3 k-points): 56 s on 16 vCPUs (AMD EPYC).", "Our DFT code, r²SCAN single point with band energies (18 atoms, 108 k-points, bands at 4 k-points): 11 s on 4 vCPUs (AMD EPYC).", "Our DFT code, r²SCAN DFPT Γ-point phonons, permittivity and Born charges with their ground state (18 atoms, 50 k-points, further k-points of its own for the field's response): 32 s on 16 vCPUs (AMD EPYC).", "pydefect, finite-size charge corrections, 8 runs: 2 to 3 s each on 4 vCPUs, summing to 18 s.", "Its runs, timed or not, include those on the perfect crystal, and any on an element, but not those behind its hull of competing phases."]}}